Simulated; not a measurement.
{"formula": "Ag5MgSbO6", "space_group": "P-31c", "property": "lattice thermal conductivity", "of": {"temperature_K": 600}, "method": {"name": "the phonons' Boltzmann equation with three-phonon, four-phonon and isotope scattering, and wave-like tunnelling between branches, on forces from r²SCAN", "program": "The DFT code, phono3py 4.13 and FourPhonon 1.3, with our own scripts for the force constants", "known_error": "In our test of r²SCAN near 300 K on 7 crystals with such strongly damped phonons, it was typically a factor of 1.4 from the measured value, and mostly too low."}, "notes": ["The crystal is taken as perfectly ordered, and any mixing of its elements on one kind of site, as in a solid solution, would usually lower the conductivity, and greatly if their masses differ widely.", "The conductivity is a mean over directions, for the perfect lattice as it is at 0 K, whether or not that survives to this temperature.", "The force constants were fitted to the forces in 54 randomly displaced supercells, with Born charges found by perturbation theory with r²SCAN.", "The strongest bonds set the cubic forces' share, which says little of a loosely held atom.", "The carriers' medians are weighted by the heat that each mode carries, and that of the free path needn't be the product of the other two. These medians follow whichever modes still carry the heat, so more scattering can raise them.", "Branches are counted from the lowest at each wavevector.", "The phonons' mesh has 243 wavevectors, and a listed mode's share of the heat is that of all its equivalent wavevectors together. The modes nearest Γ also stand for the longer waves that the mesh misses, so their shares, and those of the lowest frequencies, depend on the mesh. The four-phonon rates are sampled at random, so the lifetime and share of a mode that is scattered mostly that way can be far off.", "Tunnelling between branches is in the conductivity, and is left out of the shares of the heat and of the medians.", "An element's sites are numbered in the order in which the structure lists them.", "Wavevectors q are in the reciprocal axes of the conventional cell.", "The values leave out spin–orbit coupling.", "The remaining notes are on the crystal's structure and ground state.", "r²SCAN puts Cu's and Ag's filled d levels too high, so such a compound's gap is typically 0.8 to 1.5 eV too narrow, and can close."], "caution": "Some of these results are doubtful; see the notes after them.", "structure": {"cell": {"a": 5.649, "c": 12.541}, "sites": [["Ag", "4e", 0, 0, 0.1146], ["Ag", "6g", 0.5, 0, 0], ["Mg", "2c", "1/3", "2/3", 0.25], ["Sb", "2d", "2/3", "1/3", 0.25], ["O", "12i", 0.0147, 0.3981, 0.6615]], "relaxed_in": "r²SCAN", "starting_structure": "a guess, made by putting other elements into another crystal's structure, and relaxing or resizing it with learned potentials"}, "values": {"conductivity_W_per_m_K": 1.3, "conductivity_by_axis_W_per_m_K": {"a": 1.1, "b": 1.1, "c": 1.8}, "isotopically_pure_conductivity_W_per_m_K": 1.3, "conductivity_in_100_nm_grains_W_per_m_K": 1.2, "conductivity_by_axis_within_one_100_nm_grain_W_per_m_K": {"a": 0.98, "b": 0.98, "c": 1.7}, "frequency_below_which_heat_is_carried_in_100_nm_grains_cm-1": {"50%": 67, "90%": 408}, "percent_of_heat_by_the_lowest_three_branches_in_100_nm_grains": 24, "lattice_thermal_diffusivity_mm2_per_s": 0.44, "isochoric_heat_capacity_MJ_per_m3_K": 2.95, "heat_carriers": {"median_free_path_nm": 3.2, "median_speed_km_per_s": 1.7, "median_lifetime_ps": 1.8, "percent_of_heat_capacity_that_carries_half_the_heat": 1.8}, "frequency_below_which_heat_is_carried_cm-1": {"50%": 67, "90%": 381}, "percent_of_heat_by_frequency_cm-1": {"0 to 100": 65, "100 to 200": 17, "200 to 300": 5, "300 to 400": 4, "400 to 500": 4, "500 to 600": 5}, "percent_of_heat_by_branch": {"1": 15, "2": 9, "3": 5, "4": 4, "5": 6, "6": 3, "7 to 78": 59}, "modes_that_carry_the_most_heat": [{"branch": 1, "at": "q = (1/9, 0, 0)", "equivalent_wavevectors": 6, "frequency_cm-1": 11, "speed_km_per_s": 1.6, "lifetime_ps": 43, "percent_of_heat": 5.9}, {"branch": 1, "at": "q = (1/9, 0, 1/3)", "equivalent_wavevectors": 12, "frequency_cm-1": 22, "speed_km_per_s": 2.0, "lifetime_ps": 9.2, "percent_of_heat": 4.3}, {"branch": 2, "at": "q = (1/9, 0, 0)", "equivalent_wavevectors": 6, "frequency_cm-1": 18, "speed_km_per_s": 2.1, "lifetime_ps": 15, "percent_of_heat": 4.0}, {"branch": 10, "at": "q = (1/9, 0, 1/3)", "equivalent_wavevectors": 12, "frequency_cm-1": 67, "speed_km_per_s": 4.0, "lifetime_ps": 2.9, "percent_of_heat": 3.6}, {"branch": 24, "at": "q = (1/9, 0, 1/3)", "equivalent_wavevectors": 12, "frequency_cm-1": 122, "speed_km_per_s": 4.4, "lifetime_ps": 2.2, "percent_of_heat": 3.4}, {"branch": 11, "at": "q = (0, 0, 1/3)", "equivalent_wavevectors": 2, "frequency_cm-1": 66, "speed_km_per_s": 5.4, "lifetime_ps": 3.2, "percent_of_heat": 2.6}, {"branch": 10, "at": "q = (1/9, 1/9, 1/3)", "equivalent_wavevectors": 6, "frequency_cm-1": 71, "speed_km_per_s": 4.2, "lifetime_ps": 2.6, "percent_of_heat": 2.1}, {"branch": 2, "at": "q = (1/9, 0, 1/3)", "equivalent_wavevectors": 12, "frequency_cm-1": 31, "speed_km_per_s": 1.9, "lifetime_ps": 5.1, "percent_of_heat": 2.1}], "heat_capacity_weighted_anharmonic_linewidth_percent_of_frequency": 7.5, "that_linewidth_without_four_phonon_scattering_percent": 4.7, "cubic_forces_at_classical_thermal_displacements_percent_of_harmonic": 27, "four_phonon_percent_of_heat_carrying_phonons_scattering": 33, "tunnelling_percent_of_conductivity": 36}, "ground_state": {"method": "r²SCAN", "program": "dft", "energy_above_hull_meV_per_atom": 0, "magnetic_order": "none"}, "notes_on_the_results": {"notes": ["The conductivity would be 40% higher without four-phonon scattering, and unchanged in the relaxation-time approximation.", "Our own correction for the longest sound waves, which phono3py's mesh samples poorly, gives 6% of the conductivity.", "The grains' walls are taken to scatter every phonon. The conductivity in grains includes 0.47 W/(m K) of tunnelling, which was calculated again with the walls' scattering added to the modes' widths. The values by axis within one grain include tunnelling.", "Tunnelling isn't calculated again for the mean values without four-phonon scattering and with one isotope of each element, but is held at 0.47 W/(m K).", "By the fitted force constants, the lowest optical mode at Γ is 36 cm⁻¹, moving the atoms mostly perpendicular to c, with 46% of its kinetic energy on Ag (46% on Ag1), 28% on Sb and 20% on O; and the lowest mode of the waves that double the cell, at A, is 20 cm⁻¹, moving the atoms mostly perpendicular to c, with 65% of its kinetic energy on Ag (35% on Ag2 and 31% on Ag1), 17% on Sb and 14% on O. Under 40 cm⁻¹ the fit can be off by tens of cm⁻¹, and can hide a weak instability. A mode can be low because its atoms are heavy, so these shares needn't show which atom is held most loosely.", "At 600 K its phonons are strongly damped. Heat then also shifts their frequencies, which is left out, and can change the value by a third or more.", "A separate calculation of its harmonic spectrum, by frozen waves, found no imaginary mode at its own wavevectors.", "The remaining notes are on the crystal's structure and ground state.", "The ground state's band edges weren't searched for again with spin–orbit coupling, so its gap with that may be too wide."]}, "run_times": {"this_property": ["Drawing of randomly displaced supercells: 2 s on 4 vCPUs (AMD EPYC).", "r²SCAN single point, 58 runs: from 26 s (78 atoms, 18 k-points) to 6.9 min (130 atoms, 36 k-points) on 16 vCPUs, summing to 2.0 h.", "r²SCAN DFPT permittivity and Born charges with their ground state (26 atoms, 147 k-points, further k-points of its own for the field's response): 4.9 min on 16 vCPUs (Intel Xeon).", "phono3py and FourPhonon, phonon Boltzmann transport with three-phonon scattering and randomly sampled four-phonon processes, after a fit of force constants to given forces (26 atoms, 243 three-phonon q-points): 6.9 min on 16 vCPUs (AMD EPYC).", "Together these used 35 vCPU-hours."]}}